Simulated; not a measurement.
{"formula": "NiO", "space_group": "Fm-3m", "property": "a calculation that gave no result", "of": {"calculation": "a search for hops corrected by DFT", "settings": {"ion": "Ni", "by": "interstitial", "directions": 1}}, "method": {"name": "a search for hops corrected by DFT, for the crystal as relaxed in r²SCAN+U (U = 2.4 eV on Ni)", "program": "UPET 0.3.1, and the DFT code"}, "notes": ["The remaining notes are on the crystal's structure and ground state.", "In our tests on oxides of divalent Mn or Ni, the gap in r²SCAN with a U was mostly too narrow, by up to 1.8 eV.", "r²SCAN+U can choose the wrong magnetic order, or give one to a crystal that really has none."], "caution": "The crystal's structure or ground state is in some doubt; see the notes after the results.", "structure": {"cell": {"a": 4.183}, "sites": [["Ni", "4a", 0, 0, 0], ["O", "4b", 0.5, 0.5, 0.5]], "relaxed_in": "r²SCAN+U (U = 2.4 eV on Ni)", "starting_structure": "a measured one from the Crystallography Open Database"}, "ground_state": {"method": "r²SCAN+U", "program": "dft", "energy_above_hull_meV_per_atom": 0, "magnetic_order": "antiferromagnetic"}, "notes_on_the_results": {"notes": ["No barrier is given for interstitial Ni, since DFT's steps left two of its forms and the top of the path at nearly one energy, and may have turned them into one structure, so the path's real top isn't known. Migration of interstitial Ni, in r²SCAN+U by the DFT code, in a supercell of 64 atoms that repeats every 8.4 Å, with the crystal's lattice held. Nudged elastic bands in the learned potential PET-OMat found the hops, and the lowest interstitial and the limiting saddle were then corrected by r²SCAN+U's energies and forces. The interstitial is made by adding Ni²⁺, against a uniform background charge, so no polaron goes with it. As the potential relaxes it in this supercell, without DFT, the interstitial can rest in several forms. Form A is a pair of Ni atoms 2.12 Å apart that share one Ni site. Form B, which is 0.20 eV higher, is at (0.25, 0.25, 0.25), with 4 O at 1.90 to 1.93 Å and 4 Ni at 2.21 Å. In r²SCAN+U, form B is the lowest, and form A is 0.01 eV higher. Energies are counted from the interstitial's lowest form, and the potential's values, in the same supercell, are in brackets. Those, and the lengths of the hops, come from structures that the potential relaxed and DFT didn't. The interstitial's hop calculated in r²SCAN+U is one from form B to form A, in which 2 atoms move together, by 1.05 and 0.75 Å, with its saddle at 0.02 eV (0.21). Taken as they stand, DFT's energies give 0.02 eV, which fails a check and may be far too low. The barrier isn't corrected for the strain between the defect and its periodic copies, which is often worth 0.1 eV. The potential's correction, from a cell of 256 atoms (14.5 Å), wasn't applied, since it is too far from r²SCAN+U here. In the potential the limiting hop only rises, with no saddle, so its top is the interstitial at its upper end. The supercell's net moment is 2.0 μB with the interstitial at rest, and 2.0 at the saddle, where the moving Ni has 1.6. Each was started from one pattern of spins, and other states of the spins or orbitals, which weren't searched, could shift the barrier. Hops that differ only in the spins of their two sites count as one, so another of them may be lower. At the geometries that the potential gave for the interstitial and the saddle, r²SCAN+U found forces of 0.13 eV/Å (rms). Relaxing them in r²SCAN+U moved atoms by up to 0.10 Å. That took 2 steps for the interstitial and 2 steps for the saddle. In the cell of 64 atoms, the 7 images of the limiting hop's band, with its ends, lie 0.21, 0.21, 0.15, 0.08, 0.03, 0.01 and 0.00 eV above the interstitial's lowest form there. Those are the potential's energies, on structures that it relaxed and DFT didn't. DFT starts each form from the potential's structure, and can relax it into another, so two forms with one energy in DFT may have become the same. For such a defect a potential can be much farther from DFT than for a simple ion in a salt. Fixed settings of the search for hops, unless a run says otherwise: BFGS relaxes the defect's forms to 0.015 eV/Å or for 150 steps, whichever comes first. A band starts with 5 to 9 images between its ends, and has springs of 1 eV/Å² and the improved tangent. FIRE moves it to 0.3 eV/Å or for 25 steps, and then, with its top image climbing and looser limits for the others, to 0.04 eV/Å or for 80 steps. A band that passes a resting place is split there. A top image that hasn't settled is then moved on its own, by BFGS. A hop is given up if its ends relax to other places, if over 0.12 eV/Å is left on its top image, or if an atom jumps over 2.2 Å between images. In a larger cell BFGS relaxes each form and saddle to 0.01 eV/Å or for 110 steps, with a saddle kept from moving along its band. Any band still running 120 minutes into the search is stopped, and so is any relaxation at 180 minutes. Fixed settings of DFT's correction of a hop: it takes up to 10 quasi-Newton steps, which start from the potential's force constants and move no atom over 0.2 Å. They end once the next is predicted to change the energy by under 0.02 eV, or 0.06 after the last that is allowed, and that change is added. A saddle whose first forces reach 0.15 eV/Å (rms) is also tested by a step off it. In the supercell the potential has 0.21 eV for the saddle that limits its own easiest path, and on the same structures, with no atom moved, a second potential, MACE-MPA-0, has −0.32 eV.", "The remaining notes are on the crystal's structure and ground state.", "The lowest calculated mixture of competing phases rests on the fitted energy of Ni, with which that metal's compounds are usually off by 0.1 eV for each of its atoms, and seldom by over 0.3. Alloys and other metal-rich compounds of Ni are left out in r²SCAN+U, and one of them might lower the mixture."]}, "run_times": {"this_calculation": ["The learned potential PET-OMat, relaxations and nudged elastic bands for an interstitial's hops (65 atoms, at least 2 paths, minima and saddles relaxed again with 257 atoms): 89 s on 16 vCPUs (Intel Xeon).", "The learned potential PET-OMat, finite-difference Hessian to precondition DFT's steps, 3 runs (65 atoms): 34 to 59 s each on 4 vCPUs (AMD EPYC), summing to 2.5 min.", "r²SCAN+U single point, 11 runs (65 atoms, 1 k-point, spin-polarised, charged cell): 2.8 to 7.4 min each on 4 vCPUs (Intel Xeon), summing to 45 min.", "Together these used 3.6 vCPU-hours."]}}